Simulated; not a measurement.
{"formula": "LuFe4Ge2", "space_group": "Pnnm", "property": "relaxed structure and formation energy", "method": {"name": "r²SCAN", "program": "dft", "known_error": "On magnetic metals in our tests, it missed measured formation enthalpies by 0.08 eV per atom and volumes by 2% on average. Its competing phases and elements may have used any of our builds. Put on one zero, their energies agreed within 0.13 meV per atom in nine of ten, but about one magnetic run in fifty ended in another state."}, "notes": ["The hull is built from a list of measured and predicted phases of these elements, in the same method. Most of those were relaxed by a learned potential and then loosely by DFT, which in a few left the potential's cell as it was.", "In our tests the cohesive energies of 22 transition metals missed by 0.4 eV per atom on average, and a compound carries its elements' errors in proportion.", "The states at the Fermi level are averaged over about 0.1 eV.", "A label such as Fe1 counts that element's sites, in the structure's order.", "The formation energy is relative to hcp Lu (ferromagnetic in r²SCAN, unlike the real metal; the moments lower that metal by about 25 meV per Lu atom), ferromagnetic bcc Fe and diamond Ge.", "r²SCAN puts the magnetic metals Cr, Fe and Co too low in energy beside many of their compounds, so one that has been made can seem unstable, most of all where that element is among its competing phases. In our tests, the formation energies of CoSb, Co₂P, Zr₂Co, HfCo₂, FeGe, FeSi and Cr₃Si lay about 0.1 to 0.2 eV per atom above measured ones, but those of Pt's alloys with Cr or Fe (CrPt₃, FePt, FePt₃ and Fe₃Pt) lay about as far below.", "r²SCAN can give a metal moments that are too large, or that the real one lacks, and can choose the wrong order."], "values": {"formation_energy_eV_per_atom": -0.278, "energy_above_hull_meV_per_atom": 28, "cohesive_energy_eV_per_atom": 4.67, "band_gap_eV": 0.0, "states_at_fermi_level_per_eV_per_atom": 0.45, "unenhanced_sommerfeld_coefficient_mJ_per_K2_per_mol_of_atoms": 1.05, "density_g_per_cm3": 8.82, "volume_Å3_per_atom": 14.63, "magnetic_order": "ferromagnetic", "kind_of_order_is_decided_in_this_method": true, "net_moment_μB_per_formula_unit": 9.61, "dimensions_of_bonding": 3, "is_polar": false, "nearest_neighbours_Å": {"Fe–Fe": 2.39, "Fe–Ge": 2.41, "Lu–Ge": 2.94}, "neighbours": {"Lu": "6 Ge (2 at 2.94 and 4 at 2.95 Å) and 8 Fe (2 at 3.01, 2 at 3.11 and 4 at 3.27 Å)", "Fe1": "6 Fe at 2.44 to 2.94 Å, 4 Ge (1 at 2.47, 2 at 2.59 and 1 at 2.66 Å) and 3 Lu (1 at 3.01 and 2 at 3.27 Å)", "Fe2": "6 Fe (4 at 2.39 to 2.63 and 2 at 2.94 Å), 3 Ge at 2.41 Å and 1 Lu at 3.11 Å", "Ge": "7 Fe at 2.41 to 2.66 Å and 3 Lu (1 at 2.94 and 2 at 2.95 Å)"}, "lowest_mixture_of_other_formulas": [{"formula": "LuFe2Ge2", "space_group": "I4/mmm", "share_of_atoms": 0.51, "formation_energy_eV_per_atom": -0.419, "structure_is_by_analogy": true}, {"formula": "Fe9Ge", "space_group": "C2/m", "share_of_atoms": 0.408, "formation_energy_eV_per_atom": -0.05, "structure_is_by_analogy": true}, {"formula": "LuGe", "space_group": "Cmcm", "share_of_atoms": 0.082, "formation_energy_eV_per_atom": -0.876, "structure_is_by_analogy": true}], "energy_above_that_mixture_meV_per_atom": 28}, "structure": {"cell": {"a": 6.634, "b": 7.613, "c": 4.055}, "sites": [["Lu", "2a", 0, 0, 0], ["Fe", "4g", 0.1406, 0.3756, 0], ["Fe", "4g", 0.4375, 0.1474, 0], ["Ge", "4g", 0.2544, 0.6839, 0]], "relaxed_in": "r²SCAN", "before_relaxation": {"source": "a calculated one from the Materials Project", "space_group": "Pnnm", "cell": {"a": 7.017, "b": 7.294, "c": 3.899}, "sites": [["Lu", "2a", 0, 0, 0], ["Fe", "4g", 0.1447, 0.4013, 0], ["Fe", "4g", 0.412, 0.1462, 0], ["Ge", "4g", 0.2789, 0.7088, 0]]}}, "measured": ["The measured magnetic order is antiferromagnetic, in a canted, coplanar pattern, at 1.5 K, by neutron diffraction, on a powder (Schobinger-Papamantellos et al., Journal of Magnetism and Magnetic Materials, 2012).", "The measured ordered moment of its Fe atoms is 0.44 μB, by neutron diffraction (quoted by Ajeesh et al., arXiv:2301.04596, 2023).", "The measured Néel temperature is 36 K, where the crystal also turns from tetragonal to orthorhombic, by magnetic susceptibility, on a polycrystal (Ajeesh et al., arXiv:2301.04596, 2023).", "A real order can be non-collinear, or repeat over a longer distance than any of the few arrangements that are calculated.", "An ordered moment that is measured by neutrons includes the orbital part, and in an antiferromagnet is lowered by zero-point fluctuations of the spins, while a calculated one is the spin within a sphere."], "notes_on_the_results": {"notes": ["DFT reaches this structure both by itself and after a learned potential has taken the relaxation's first steps. No distortion of lower symmetry was looked for, except any that an order of spins or orbitals brings, so the crystal may be unstable against one.", "Another structure of this formula, one from the Materials Project in space group P4_2/mnm, lies 31 meV per atom above the crystal.", "The relaxed crystal is itself among the listed phases, one from the Materials Project, and the Materials Project or the COD lists a sample in its space group."]}, "run_times": {"relaxation_and_ground_state": ["r²SCAN single point, 3 runs (14 atoms): from 17 s (54 k-points, spin-polarised) to 22 s (224 k-points, light settings) on 4 vCPUs (AMD EPYC), summing to 57 s.", "r²SCAN single point, 33 runs (spin-polarised): from 9 s (14 atoms, 224 k-points, light settings) to 52 s (28 atoms, 224 k-points) on 16 vCPUs (AMD EPYC), summing to 13 min.", "r²SCAN relaxation, 9 runs (spin-polarised): from 19 s (14 atoms, 72 k-points, 6 steps) to 82 s (14 atoms, 200 k-points, 13 steps) on 16 vCPUs (AMD EPYC), summing to 7.9 min.", "r²SCAN single point with band energies (14 atoms, 448 k-points, bands at 210 k-points, spin-polarised): 48 s on 16 vCPUs (AMD EPYC).", "Together these used 5.9 vCPU-hours."]}}